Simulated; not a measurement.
{"formula": "BaNiO3", "space_group": "P6_3/mmc", "property": "point defect", "of": {"defect": "La on Ba's site"}, "method": {"name": "DD-RSH-CAM supercell at one k-point, with the atoms held where r²SCAN left them after a search in PBEsol, and corrected for its size", "program": "VASP 6.6.1, with our DFT code for the band gap and the permittivities, and pydefect 0.10.1 for the correction", "known_error": "Seventeen donors' levels were 0.19 eV from measured ones on average, but the six deeper than 0.1 eV were 0.4 off and the worst 1.7."}, "notes": ["Charges from +1 to −1 were calculated, in a supercell of 60 atoms whose images lie 9.6 Å apart. There, at one mean-value k-point, away from Γ, VASP relaxed eleven defect structures with PBEsol, and then, with r²SCAN, the best at each charge that the defect held. A relaxation stops, often at its first step in the second functional, once it is predicted to gain under 4 meV more in the first or 8 meV in the second, and that gain is counted. One that runs out of steps may have up to 50 meV left. The size correction (after Kumagai and Oba) uses a static permittivity of 12 to 103 by axis.", "Only the nearest neighbours are listed, so longer bonds may be left out. The host's Ni may turn high-spin beside a defect, which wasn't sought, so lower states may have been missed.", "The remaining notes are on the crystal's structure and ground state.", "The gap in r²SCAN is typically 20 to 30% too narrow, by our tests."], "caution": "Some of these results are doubtful; see the notes after them.", "structure": {"cell": {"a": 5.65, "c": 4.779}, "sites": [["Ba", "2c", "1/3", "2/3", 0.25], ["Ni", "2a", 0, 0, 0], ["O", "6h", 0.8533, 0.7066, 0.25]], "relaxed_in": "r²SCAN", "starting_structure": "a calculated one from the Materials Project"}, "values": {"host_band_gap_eV": 4.32, "stable_charges": null, "transition_levels": null}, "ground_state": {"method": "r²SCAN", "program": "our DFT code", "energy_above_hull_meV_per_atom": 0, "magnetic_order": "none"}, "notes_on_the_results": {"notes": ["VASP then ran DD-RSH-CAM on two of the defect's structures and on the perfect cell, with the atoms held. Those are the states that were stable in r²SCAN or might become so, with any other spin that lay lowest in PBEsol but that neither of the two could hold, and the hybrid hasn't tested any other charge. The valence-band top is the perfect cell's highest level, moved by r²SCAN's step from its k-point to the true top, and the gap of 4.3 eV is DD-RSH-CAM's by our DFT code. DD-RSH-CAM's share of exact exchange falls from 100% at short range to 18% at long range, which is the inverse of the crystal's electronic permittivity, and is half way between at 0.3 Å. Where a band edge is made of d levels whose shell isn't full, DD-RSH-CAM's gap can be far too wide: by 1 to 3 eV in the monoxides from MnO to NiO (Liu et al., 2020, J. Phys.: Condens. Matter 32, 015502). In our tests it is 0.7 eV too wide in TiO₂, whose shell is empty, and in LiCoO₂, whose cobalt has no moment, it is 6.5 eV where HSE06 gives 4.2.", "The defect seems to be neutral at every Fermi level, with no level found in the gap. No positive state was found to be stable in the gap. No negative state was found to be stable in the gap.", "Counting from the valence-band top, the study from r²SCAN's energies, in HSE06's gap of 3.3 eV, has (+1/0) at 2.37 eV. That puts (+1/0) 0.88 eV below HSE06's conduction-band bottom.", "At a charge of 0, with one unpaired electron, it has 9 O at 2.37 to 2.80 Å, where Ba had 12 O at 2.83 to 3.01 Å (of which 3 O are now 3.30 to 3.40 Å away), and lies 0.4 Å off the site.", "At a charge of 0, DD-RSH-CAM leaves a force of 2.1 eV/Å, net of any in the perfect cell, on an atom, so that state might gain up to some tenths of an eV by relaxing.", "Where La has a partly filled d or f shell, its levels are less sure, since its structures and spins come from semilocal functionals, and a hybrid too can misplace such a shell. At a charge of 0 the host's own atoms have taken moments in the hybrid, which the runs without spin lack. That can make it far too stable, so these levels and energies can't be trusted. At a charge of −1 the extra electrons spread widely from each of the search's usual starting structures that settled in PBEsol, whose conduction band lies too low. So four distorted starting structures were relaxed again at a k-point where that band lies 0.10 eV higher. None gave a settled structure with those electrons localised in the gap. A DX centre isn't ruled out.", "The remaining notes are on the crystal's structure and ground state.", "The crystal's relaxation began in space group P6_3mc with 10 atoms in the primitive cell, and ended within 0.03 Å of the higher symmetry of space group P6_3/mmc."]}, "run_times": {"this_property": ["Our DFT code, r²SCAN DFPT permittivity and Born charges with their ground state (10 atoms, 150 k-points, further k-points of its own for the field's response): 8 s on 16 vCPUs (AMD EPYC).", "Our DFT code, RPA@r²SCAN dielectric matrix at one q-point with its ground state (10 atoms, 2×2×2 k-mesh, 1,186 empty bands, 150 eV screening cutoff): 16 s on 16 vCPUs (AMD EPYC).", "Our DFT code, DD-RSH-CAM single point (10 atoms, 80 k-points): 19 s on 16 vCPUs (AMD EPYC).", "Our DFT code, DD-RSH-CAM's screened stand-in single point with band energies, 2 runs (10 atoms, 80 k-points): 29 s (bands at 1 k-point) and 33 s (bands at 2 k-points) on 16 vCPUs (AMD EPYC).", "Our DFT code, r²SCAN single point (10 atoms, 80 k-points): 7 s on 4 vCPUs (AMD EPYC).", "Our DFT code, HSE06 single point with band energies (10 atoms, 80 k-points, bands at 2 k-points): 26 s on 16 vCPUs (AMD EPYC).", "Our DFT code, r²SCAN single point with band energies (10 atoms, 150 k-points, bands at 4 k-points): 11 s on 4 vCPUs (AMD EPYC).", "Our DFT code, r²SCAN DFPT Γ-point phonons, permittivity and Born charges with their ground state (10 atoms, 150 k-points, further k-points of its own for the field's response): 18 s on 16 vCPUs (AMD EPYC).", "Our DFT code, r²SCAN DFPT Γ-point phonons with their ground state (10 atoms, 576 k-points): 32 s on 16 vCPUs (AMD EPYC).", "pydefect, finite-size charge corrections, 10 runs: 2 to 3 s each on 4 vCPUs, summing to 25 s.", "Its runs, timed or not, include those on the perfect crystal, and the semilocal search for the defect's structures."]}}